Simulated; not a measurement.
{"step": "SiF3I* → SiF2I* + F*", "face": "tetragonal WSi₂(112)", "about": "Part of a network of reactions for the thermal atomic layer deposition of WSi2 on itself. The slab was cut from the crystal at rev-vdW-DF2's lattice (a = 3.226, c = 7.858 Å), and is 8.4 Å thick, with its lowest 57% of atoms held and Si outermost. In rev-vdW-DF2 it had the lowest surface energy of 19 endings of 9 low-index faces that aren't polar, each in its smallest cell, at chemical potentials midway between those of the film's equilibria with its two neighbouring solids. In rev-vdW-DF2's tests of this slab with Cl, CO and an adatom, a finer k-mesh than the energies' moved an energy of adsorption by up to 0.005 eV (0.3%), a wider cell (where the site was the same) by 0.04 eV (2.4%), and more held layers by 0.09 eV (5.5%), where the percentages are of those energies' mean size. Its outer atoms shift off their symmetric places, in patterns that lie within 0.02 eV a cell of one another. The film is taken to be this form of the crystal, though it may grow in another, or be amorphous.", "method": "Plane-wave PAW DFT in our DFT code. rev-vdW-DF2 made the structures and vibrations, from starts that learned potentials proposed, and r²SCAN+rVV10, optB88-vdW and RPBE are single points on those structures. optB88-vdW is close kin to rev-vdW-DF2, so their agreement shows little, and RPBE has no dispersion, so it binds large fragments too weakly. A star marks what is adsorbed. Each fragment is alone in its cell on a clean face, where a film that grows is crowded and rough. Energies are electronic, with no zero-point energy unless they say so. The slab is W24Si60, with its lowest 48 atoms held, in a cell of 1.24 nm² by 27.5 Å, with a dipole correction. Its k-mesh is 2×2 shifted for structures and 3×3 for energies, which are extrapolated from a Gaussian smearing of 0.2 eV. Each energy had a search for lower electronic states. rev-vdW-DF2's also tested for a magnet, and the other methods have spin only where it found one. Wavenumbers are with the slab held still, so by the reduced mass the stretch of a bond to one of its atoms is too low, by up to about half where that atom is much the lighter. Reactants and products are each at their lowest found, and apart, from runs that aren't among those timed here. For a metal complex that any cycle doses, a whole silane, H2, O2, O3 and N2O, that is only among the forms in which it lands from the gas. Free molecules and solids were relaxed in rev-vdW-DF2 too, in cells and meshes of their own, and each method has one cutoff for them and the slab. Atoms count as bonded within 1.22 times the sum of their covalent radii plus 0.1 Å, and hollows of different stacking aren't told apart.", "search": "The learned potential PET-MAD began 18 scans and 40 guesses with the bonds half made, and refined the lowest, which it also tried at 24 other places. Another learned potential climbed from 32 copies of the lowest tops. DFT tried 2 of the lowest paths, and a lower one may exist. Moves between sites and conformers are taken to be faster than the step. One calculator jumped between all these structures, which is the likely cause of any warning on its trajectory's energy.", "known_errors": ["Against 15 barriers of small molecules on Ru, Rh, Ir and NiAl, derived from measurements (three are those of functionals that match molecular beams, one of them RPBE), the mean absolute error was 0.41 eV (46% of the mean size) in rev-vdW-DF2, 0.50 (55%) in r²SCAN+rVV10, 0.35 (39%) in optB88-vdW and 0.16 (18%) in RPBE. On average rev-vdW-DF2 put the 7 from the gas 0.56 eV (77%) too low, the 5 splittings on the surface 0.29 eV (31%) too low and the 3 recombinations 0.28 eV (22%) too high. In rev-vdW-DF2, 29 differences between them of over 0.2 eV (0.87 on average) were 58% off, and 86% had the right sign. So rev-vdW-DF2 missed our pass mark (0.2 eV and 25%, with differences under 50% off and 85% right in sign). RPBE met it. Trends between faces are barely tested. No measured case had a halogen, a precursor or a large ligand, or was on Mo or a silicide.", "A random 162 steps were searched again on PET-MAD alone, about three times as hard and from another seed. In rev-vdW-DF2 its top was over 0.1 eV lower (about 14% of a typical barrier) in 24, and that much higher in 11. Only 10 of the lower ones were converged saddles that lead to the products, and those were at most 0.5 eV lower.", "As a test of the program alone, VASP made r²SCAN+rVV10 single points on the same structures for 1099 steps of smaller fragments without spin. Its barriers differed from our DFT code's by a mean 0.004 eV (0.6% of their mean size), and by at most 0.03."], "outcome": "The top is a saddle that was converged on DFT's forces, with a negative curvature along its mode. DFT relaxations from its two sides gave the structures before and after it. Those could stop at 0.05 eV/Å, so either may be a shelf and no true minimum.", "top_above_the_reactants_eV": {"rev-vdW-DF2": 0.86, "r²SCAN+rVV10": 0.89, "optB88-vdW": 0.91, "RPBE": 1.18, "range": "0.32 eV, 33% of their mean size (0.05 eV without RPBE)"}, "top_above_the_free_molecule_eV": {"rev-vdW-DF2": 0.48, "r²SCAN+rVV10": 0.49, "optB88-vdW": 0.44, "RPBE": 1.34, "range": "0.90 eV, 131% of their mean size (0.05 eV without RPBE)", "signs": "agree"}, "reaction_energy_eV": {"rev-vdW-DF2": -1.16, "r²SCAN+rVV10": -1.26, "optB88-vdW": -1.16, "RPBE": -1.11, "range": "0.15 eV, 13% of their mean size (0.10 eV without RPBE)", "signs": "agree"}, "rates": {"about": "By transition-state theory, at kT/h over the highest in free energy of the top and the two sides, with no tunnelling, diffusion or count of equivalent paths. Where two fragments meet, a constant is per site, and is to be multiplied by both coverages. The adsorbate's atoms vibrate harmonically on a rigid slab, with imaginary modes and those under 50 cm⁻¹ raised to that, which understates the entropy of what is loosely bound.", "°C": [200, 300, 400], "forward": {"rev-vdW-DF2_zero_point_change_to_the_top_eV": -0.04, "rev-vdW-DF2_prefactor_over_the_top_at_300_°C_per_s": "1.8e+12", "log10_rate_constant_per_s": {"rev-vdW-DF2": [3.5, 5.1, 6.2], "r²SCAN+rVV10": [3.1, 4.8, 5.9], "optB88-vdW": [3.0, 4.7, 5.8], "RPBE": [0.1, 2.2, 3.7], "range": [3.4, 2.9, 2.5], "range_without_RPBE": [0.5, 0.4, 0.4]}}, "backward": {"rev-vdW-DF2_zero_point_change_to_the_top_eV": -0.02, "rev-vdW-DF2_prefactor_over_the_top_at_300_°C_per_s": "4.6e+12", "log10_rate_constant_per_s": {"rev-vdW-DF2": [-8.6, -4.9, -2.3], "r²SCAN+rVV10": [-10.1, -6.1, -3.3], "optB88-vdW": [-9.1, -5.3, -2.6], "RPBE": [-11.6, -7.3, -4.3], "range": [3.0, 2.4, 2.0], "range_without_RPBE": [1.5, 1.2, 1.0]}}, "from_the_gas": {"about": "Of an ideal gas that is trapped at every collision, and then either leaves or takes this step, on 15 sites a nm².", "collisions_per_site_and_s_at_10_Pa": [5500.0, 5000.0, 4600.0], "log10_chance_per_collision": {"rev-vdW-DF2": [-9.3, -8.2, -7.4], "r²SCAN+rVV10": [-9.3, -8.3, -7.5], "optB88-vdW": [-8.8, -7.8, -7.1], "RPBE": [-18.4, -15.7, -13.8], "range": [9.6, 7.9, 6.7], "range_without_RPBE": [0.5, 0.5, 0.4]}}}, "in_rev-vdW-DF2": {"apart": {"SiF3I*": "no bond to the slab", "F*": "F to 1 Si", "SiF2I*": "Si to 1 Si"}, "along_the_path": {"before": {"eV_against_the_top_on_the_structures_mesh": -0.9, "parting_Si2–F4_Å": 1.58, "bonded": "no bond to the slab"}, "top": {"eV_against_the_top_on_the_structures_mesh": 0.0, "parting_Si2–F4_Å": 1.78, "bonded": "Si to 1 Si; F to 1 Si"}, "after": {"eV_against_the_top_on_the_structures_mesh": -1.87, "parting_Si2–F4_Å": 2.64, "bonded": "Si to 2 Si and 1 W; F to 1 Si; I to 1 Si"}}, "at_the_top": {"bonds_to_the_slab_Å": {"Si2–Si(s)": [2.92], "F4–Si(s)": [1.91]}, "own_bonds_Å": {"F1–Si2": 1.61, "Si2–F3": 1.61, "Si2–F4": 1.78, "Si2–I5": 2.54}, "bader_charge_e": -0.55, "bader_charges_e": {"F1": -0.84, "Si2": 2.4, "F3": -0.87, "F4": -0.92, "I5": -0.32}, "work_function_eV": {"clean": 4.63, "with_it": 5.02}, "largest_move_of_a_slab_atom_Å": 0.11, "wavenumbers_cm-1": "88i 10 33 52 57 79 129 141 193 251 357 409 499 791 834", "structure_Å": "F1 0.00 0.00 3.86; Si2 0.29 0.38 2.32; F3 1.79 -0.19 2.21; F4 -0.84 -0.91 1.84; I5 -0.25 2.83 2.76; Si(s) -0.80 -0.90 -0.07"}}, "notes": ["SiF3I* is taken as it lands from the gas, with no full bond from its Si to the slab. A form with one may be much lower, and may be the one in which it lands on another face.", "In RPBE the reactant lies above the free molecule at this structure, so that method's rates here mean little."], "run_times": ["a search for a fragment's poses with the learned potential PET-MAD (89 atoms): 718 s on 16 vCPUs (AMD EPYC).", "a search for a step's saddles with the learned potential PET-MAD (89 atoms): 1,472 s on 16 vCPUs (Intel Xeon).", "rev-vdW-DF2 search for a saddle and its ends in our DFT code, with the learned potential PET-MAD choosing the steps (89 atoms): 11,333 s on 16 vCPUs (Intel Xeon).", "rev-vdW-DF2 relaxation of a slab in our DFT code (84 atoms): 26 s on 16 vCPUs (AMD EPYC).", "rev-vdW-DF2 single point on a slab in our DFT code, with a search for lower electronic states, 3 runs (84 to 89 atoms): 15 to 298 s each on 16 vCPUs (AMD EPYC).", "r²SCAN+rVV10 single point on a slab in our DFT code, with a search for lower electronic states, 2 runs (84 to 89 atoms): 90 to 116 s each on 16 vCPUs (AMD EPYC).", "optB88-vdW single point on a slab in our DFT code, with a search for lower electronic states, 2 runs (84 to 89 atoms): 30 to 125 s each on 16 vCPUs (AMD EPYC, Intel Xeon).", "RPBE single point on a slab in our DFT code, with a search for lower electronic states, 2 runs (84 to 89 atoms): 30 to 39 s each on 16 vCPUs (AMD EPYC, Intel Xeon).", "searches for saddles and their ends with a learned potential, and not DFT (89 atoms): 17 s on one shared H100.", "rev-vdW-DF2 force constants of an adsorbate by finite differences in our DFT code (89 atoms): 474 s on 16 vCPUs (AMD EPYC)."]}